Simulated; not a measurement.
{"material": "CoAl(110) on B-ended AlB₂(10−14) (aluminium diboride structure)", "family": "metal films on borides", "design": {"metal": "CoAl(110)", "substrate": "AlB2(10-14):B"}, "interface": "CoAl(110) on B-ended AlB₂(10−14) (aluminium diboride structure)", "metal_structure": "caesium chloride", "model": "A clean film on a clean face, at 0 K. It is strained to a common cell with at least six of its atoms to a layer, and never to a smaller one or a multiple of that, even where the two lattices match, so it usually meets the face at many different sites. The work of adhesion is the work to part them, or twice the metal's surface energy if that is less. The contact angle follows from it by the Young–Dupré equation.", "method": "r²SCAN+rVV10 with PAW at 450 eV, in the DFT code. The learned potential PET-MAD searched for the face's reconstruction and the film's placing, and DFT relaxed the lowest that it found, with the ceramic's lower half held and the film's outer layers rigid. There is no dipole correction. Each material's crystal and surface energy, and an insulator's band edges, were calculated once beforehand, and aren't among this design's timed runs.", "check_against_measurements": {"summary": "The work of adhesion was compared with published wetting, mostly read at second hand (Samsonov 1973, Passerone 2006 and 2007, and others). Nearly all is of liquid drops, whose works were divided by 0.78, the median ratio of the liquids' measured tensions to the calculated surface energies. On 18 pairs, changes were 1.21 J/m² off, against 1.36 for predicting none. All 18 were calculated to wet fully, though 13 were measured at over 90°, perhaps on oxidised faces. Each value is then twice the metal's surface energy, whatever the substrate. With one disputed pair, Cu on TiB₂, the method is no better than predicting no change. The height is unchecked. Those pairs are all on TiB₂, ZrB₂ and HfB₂, so the other borides are unchecked, as are films of Sb, Bi and compounds.", "properties": {"work of adhesion": {"bar": "missed, with an error in a change of 1.21 J/m² where at most 0.45 was allowed, and 55% of signs right where 80% were needed", "least_change_taken_as_resolved": "1.3 J/m²"}}}, "known_limit": "The work to part is the strained film's, while the metal's surface energy is the unstrained one. The contact angle, the cap on the work of adhesion and any interface energy therefore mix the two, and may be biased where the strain changes the film's area by over 5%, as it does in this cell. The size of that bias wasn't calculated.", "warnings": ["This face's ending names its highest atoms, or an ionic crystal's highest cation, which needn't make up its whole outer plane.", "The film is perfectly ordered, and none of its elements is let gather at a face. Its contact angle is only formal."], "work_of_adhesion_J_per_m2": 3.25, "work_to_part_J_per_m2": 3.25, "work_to_part_before_sides_relax_J_per_m2": 3.88, "work_to_part_by_PET_MAD_J_per_m2": 2.9, "given_back_as_sides_relax_J_per_m2": {"film": 0.45, "ceramic": 0.18}, "contact_angle_degrees": 78, "metal_surface_energy_J_per_m2": 2.67, "ceramic_surface_energy_mean_of_both_faces_J_per_m2": 1.82, "first_layer_above_highest_ceramic_atom_angstrom": 1.52, "first_layer_to_nearest_ceramic_atom": {"Al–B": {"least_angstrom": 2.06, "mean_angstrom": 2.66, "film_atoms": 11, "film_atoms_near_the_least": 6, "near_means_within_angstrom": 0.35}, "Al–Al": {"least_angstrom": 2.46, "mean_angstrom": 3.05, "film_atoms": 11, "film_atoms_near_the_least": 5, "near_means_within_angstrom": 0.35}, "Co–B": {"least_angstrom": 1.97, "mean_angstrom": 2.58, "film_atoms": 11, "film_atoms_near_the_least": 7, "near_means_within_angstrom": 0.35}, "Co–Al": {"least_angstrom": 2.22, "mean_angstrom": 2.97, "film_atoms": 11, "film_atoms_near_the_least": 4, "near_means_within_angstrom": 0.35}}, "in_the_top_angstrom_of_a_cell_of_the_bare_face": "4 B and 2 Al", "area_angstrom2": 130.2, "film_principal_strains": [0.0437, 0.0096], "angle_as_laid_between_film_shortest_in_plane_bond_and_face_shortest_repeat_degrees": 11.4, "k_mesh": [3, 3, 1], "crystals": ["AlB₂ is indexed in P6/mmm, with a = 2.994 Å, c = 3.259 Å, as DFT relaxed it. It started from the Materials Project's entry mp-944, which PET-MAD relaxed first.", "CoAl is indexed in Pm-3m, with a = 2.818 Å, as DFT relaxed it. It started from the Materials Project's entry mp-284, which PET-MAD relaxed first."], "structure_relaxed_by_PET_MAD": {"cell_angstrom": [[5.777, 10.488, 0.0], [-6.633, 10.488, 0.0], [0.0, 0.0, 26.582]], "elements": ["B", "B", "B", "B", "B", "B", "B", "B", "Al", "Al", "Al", "Al", "B", "B", "B", "B", "B", "B", "B", "B", "Al", "Al", "Al", "Al", "B", "B", "B", "B", "B", "B", "B", "B", "Al", "Al", "Al", "Al", "B", "B", "B", "B", "B", "B", "B", "B", "Al", "Al", "Al", "Al", "B", "B", "B", "B", "B", "B", "B", "B", "Al", "Al", "Al", "Al", "B", "B", "B", "B", "B", "B", "B", "B", "Al", "Al", "Al", "Al", "B", "B", "B", "B", "B", "B", "B", "B", "Al", "Al", "Al", "Al", "B", "B", "B", "B", "B", "B", "B", "B", "Al", "Al", "Al", "Al", "B", "B", "B", "B", "B", "B", "B", "B", "Al", "Al", "Al", "Al", "B", "B", "B", "B", "B", "B", "B", "B", "Al", "Al", "Al", "Al", "B", "B", "B", "B", "B", "B", "B", "B", "Al", "Al", "Al", "Al", "Al", "Al", "Al", "Al", "Al", "Al", "Al", "Al", "Al", "Al", "Al", "Co", "Co", "Co", "Co", "Co", "Co", "Co", "Co", "Co", "Co", "Co", "Al", "Al", "Al", "Al", "Al", "Al", "Al", "Al", "Al", "Al", "Al", "Co", "Co", "Co", "Co", "Co", "Co", "Co", "Co", "Co", "Co", "Co", "Al", "Al", "Al", "Al", "Al", "Al", "Al", "Al", "Al", "Al", "Al", "Co", "Co", "Co", "Co", "Co", "Co", "Co", "Co", "Co", "Co", "Co", "Al", "Al", "Al", "Al", "Al", "Al", "Al", "Al", "Al", "Al", "Al", "Co", "Co", "Co", "Co", "Co", "Co", "Co", "Co", "Co", "Co", "Co"], "positions_angstrom": [[2.449, 8.885, 13.546], [0.957, 6.283, 13.552], [-0.518, 3.64, 13.49], [3.789, 11.516, 13.591], [2.447, 7.148, 13.426], [0.967, 4.525, 13.429], [-0.387, 1.902, 13.492], [3.877, 9.789, 13.348], [-1.038, 10.688, 13.167], [-2.398, 8.276, 13.122], [1.864, 16.099, 13.151], [0.628, 13.264, 13.017], [-5.565, 11.602, 12.962], [-1.285, 19.498, 12.841], [-2.643, 16.819, 13.128], [-4.079, 14.214, 13.104], [-4.135, 12.541, 12.698], [-5.568, 9.888, 12.928], [-1.259, 17.781, 12.746], [-2.668, 15.128, 12.756], [0.466, 8.3, 12.671], [-0.882, 5.609, 12.593], [3.417, 13.455, 12.558], [1.968, 10.844, 12.593], [-2.701, 11.75, 12.208], [-4.178, 9.121, 12.219], [0.151, 16.985, 12.156], [-1.224, 14.333, 12.262], [-2.751, 10.058, 11.842], [-4.18, 7.425, 11.875], [0.172, 15.265, 11.875], [-1.256, 12.647, 11.887], [3.513, 8.28, 11.734], [2.089, 5.662, 11.784], [0.642, 3.037, 11.746], [4.96, 10.932, 11.757], [-1.287, 9.255, 11.343], [-2.697, 6.618, 11.474], [1.636, 14.485, 11.387], [0.183, 11.839, 11.388], [0.171, 10.143, 11.16], [-1.269, 7.543, 11.17], [-2.705, 4.918, 11.169], [1.619, 12.77, 11.074], [-4.573, 11.053, 11.0], [-0.232, 18.915, 10.964], [-1.676, 16.278, 11.012], [-3.094, 13.682, 11.007], [1.61, 9.352, 10.657], [0.174, 6.741, 10.683], [-1.275, 4.132, 10.628], [3.07, 11.978, 10.653], [1.609, 7.65, 10.414], [0.161, 5.044, 10.399], [-1.273, 2.419, 10.417], [3.048, 10.277, 10.397], [-1.721, 11.201, 10.094], [-3.175, 8.576, 10.098], [1.167, 16.44, 10.098], [-0.269, 13.814, 10.082], [3.068, 6.847, 9.948], [1.624, 4.234, 9.953], [0.176, 1.616, 9.928], [4.498, 9.48, 9.908], [-5.01, 13.014, 9.658], [-6.455, 10.391, 9.672], [-2.125, 18.256, 9.65], [-3.559, 15.629, 9.688], [-0.267, 8.691, 9.365], [-1.712, 6.069, 9.365], [2.621, 13.935, 9.365], [1.177, 11.313, 9.365], [-3.584, 12.227, 9.106], [-5.028, 9.605, 9.106], [-0.695, 17.471, 9.106], [-2.14, 14.849, 9.106], [-3.585, 10.518, 8.849], [0.747, 18.385, 8.849], [-0.697, 15.763, 8.849], [-2.141, 13.14, 8.849], [2.621, 8.81, 8.588], [1.177, 6.187, 8.588], [-0.267, 3.565, 8.588], [4.065, 11.432, 8.588], [-2.137, 9.72, 8.339], [-3.581, 7.098, 8.339], [0.752, 14.964, 8.339], [-0.692, 12.342, 8.339], [-0.718, 10.647, 8.02], [-2.162, 8.025, 8.02], [2.17, 15.891, 8.02], [0.726, 13.269, 8.02], [-5.487, 11.568, 7.814], [-1.155, 19.434, 7.814], [-2.599, 16.812, 7.814], [-4.043, 14.19, 7.814], [0.754, 9.838, 7.564], [-0.69, 7.216, 7.564], [-2.135, 4.594, 7.564], [2.198, 12.46, 7.564], [0.753, 8.129, 7.35], [-0.691, 5.507, 7.35], [3.641, 13.374, 7.35], [2.197, 10.752, 7.35], [-2.499, 11.634, 6.724], [-3.943, 9.012, 6.724], [0.389, 16.878, 6.724], [-1.055, 14.256, 6.724], [2.198, 7.335, 6.796], [0.753, 4.712, 6.796], [-0.691, 2.09, 6.796], [3.642, 9.957, 6.796], [3.625, 8.257, 6.53], [2.181, 5.635, 6.53], [0.737, 3.013, 6.53], [5.069, 10.879, 6.53], [-1.086, 9.143, 6.093], [-2.53, 6.521, 6.093], [1.802, 14.387, 6.093], [0.358, 11.765, 6.093], [-4.395, 12.676, 6.08], [-5.839, 10.054, 6.08], [-1.507, 17.92, 6.08], [-2.951, 15.298, 6.08], [-4.451, 10.998, 5.984], [-0.119, 18.865, 5.984], [-1.563, 16.242, 5.984], [-3.007, 13.62, 5.984], [1.806, 9.257, 5.5], [0.362, 6.635, 5.5], [-1.082, 4.013, 5.5], [3.251, 11.879, 5.5], [3.21, 17.498, 15.285], [2.544, 20.554, 15.152], [-0.07, 13.874, 15.302], [-3.865, 12.86, 15.017], [-0.634, 16.718, 14.982], [-4.57, 15.757, 15.212], [-1.275, 19.574, 15.073], [-5.324, 18.557, 15.236], [-2.021, 22.439, 15.438], [0.669, 10.903, 15.184], [-2.831, 25.256, 15.11], [-1.002, 9.013, 14.982], [-1.562, 11.854, 15.206], [1.582, 15.693, 15.317], [-2.36, 14.835, 14.891], [1.055, 18.627, 15.141], [-2.962, 17.63, 15.12], [0.282, 21.53, 15.002], [-3.603, 20.512, 15.178], [-0.497, 24.385, 15.226], [2.224, 12.68, 14.707], [-1.146, 27.172, 15.166], [-0.609, 7.625, 17.123], [-1.277, 10.46, 17.123], [1.959, 14.231, 17.134], [-1.989, 13.377, 17.087], [1.25, 17.199, 17.135], [-2.62, 16.203, 17.071], [0.602, 20.035, 17.079], [-3.297, 19.064, 17.125], [-0.044, 22.879, 17.129], [-4.018, 21.946, 17.134], [-0.776, 25.773, 17.147], [2.897, 19.078, 17.137], [2.212, 21.954, 17.106], [-0.355, 15.285, 17.142], [-4.253, 14.303, 17.097], [-1.024, 18.124, 17.063], [-4.923, 17.168, 17.152], [-1.681, 20.948, 17.147], [-5.599, 20.01, 17.127], [-2.376, 23.869, 17.185], [0.33, 12.371, 17.145], [3.56, 16.163, 17.174], [3.229, 17.639, 19.09], [2.548, 20.499, 19.09], [0.0, 13.825, 19.09], [-3.909, 12.871, 19.09], [-0.68, 16.685, 19.09], [-4.59, 15.732, 19.09], [-1.361, 19.546, 19.09], [-5.271, 18.592, 19.09], [-2.042, 22.406, 19.09], [0.681, 10.964, 19.09], [-2.723, 25.267, 19.09], [-0.933, 9.057, 19.09], [-1.614, 11.918, 19.09], [1.615, 15.732, 19.09], [-2.295, 14.778, 19.09], [0.934, 18.592, 19.09], [-2.976, 17.639, 19.09], [0.253, 21.453, 19.09], [-3.656, 20.499, 19.09], [-0.428, 24.313, 19.09], [2.296, 12.871, 19.09], [-1.108, 27.174, 19.09], [-0.593, 7.627, 21.082], [-1.274, 10.488, 21.082], [1.955, 14.302, 21.082], [-1.954, 13.348, 21.082], [1.274, 17.162, 21.082], [-2.635, 16.208, 21.082], [0.594, 20.022, 21.082], [-3.316, 19.069, 21.082], [-0.087, 22.883, 21.082], [-3.997, 21.929, 21.082], [-0.768, 25.743, 21.082], [2.889, 19.069, 21.082], [2.208, 21.929, 21.082], [-0.34, 15.255, 21.082], [-4.25, 14.302, 21.082], [-1.021, 18.115, 21.082], [-4.93, 17.162, 21.082], [-1.702, 20.976, 21.082], [-5.611, 20.022, 21.082], [-2.382, 23.836, 21.082], [0.341, 12.394, 21.082], [3.57, 16.208, 21.082]]}, "structure_relaxed_by_DFT": {"cell_angstrom": [[5.777, 10.488, 0.0], [-6.633, 10.488, 0.0], [0.0, 0.0, 26.582]], "elements": ["B", "B", "B", "B", "B", "B", "B", "B", "Al", "Al", "Al", "Al", "B", "B", "B", "B", "B", "B", "B", "B", "Al", "Al", "Al", "Al", "B", "B", "B", "B", "B", "B", "B", "B", "Al", "Al", "Al", "Al", "B", "B", "B", "B", "B", "B", "B", "B", "Al", "Al", "Al", "Al", "B", "B", "B", "B", "B", "B", "B", "B", "Al", "Al", "Al", "Al", "B", "B", "B", "B", "B", "B", "B", "B", "Al", "Al", "Al", "Al", "B", "B", "B", "B", "B", "B", "B", "B", "Al", "Al", "Al", "Al", "B", "B", "B", "B", "B", "B", "B", "B", "Al", "Al", "Al", "Al", "B", "B", "B", "B", "B", "B", "B", "B", "Al", "Al", "Al", "Al", "B", "B", "B", "B", "B", "B", "B", "B", "Al", "Al", "Al", "Al", "B", "B", "B", "B", "B", "B", "B", "B", "Al", "Al", "Al", "Al", "Al", "Al", "Al", "Al", "Al", "Al", "Al", "Al", "Al", "Al", "Al", "Co", "Co", "Co", "Co", "Co", "Co", "Co", "Co", "Co", "Co", "Co", "Al", "Al", "Al", "Al", "Al", "Al", "Al", "Al", "Al", "Al", "Al", "Co", "Co", "Co", "Co", "Co", "Co", "Co", "Co", "Co", "Co", "Co", "Al", "Al", "Al", "Al", "Al", "Al", "Al", "Al", "Al", "Al", "Al", "Co", "Co", "Co", "Co", "Co", "Co", "Co", "Co", "Co", "Co", "Co", "Al", "Al", "Al", "Al", "Al", "Al", "Al", "Al", "Al", "Al", "Al", "Co", "Co", "Co", "Co", "Co", "Co", "Co", "Co", "Co", "Co", "Co"], "positions_angstrom": [[2.387, 8.983, 13.533], [0.96, 6.315, 13.557], [-0.538, 3.695, 13.505], [3.766, 11.561, 13.604], [2.397, 7.233, 13.399], [0.948, 4.577, 13.425], [-0.424, 1.973, 13.444], [3.846, 9.842, 13.342], [-1.158, 10.776, 13.236], [-2.445, 8.298, 13.136], [1.819, 16.153, 13.179], [0.585, 13.313, 13.011], [-5.612, 11.639, 12.957], [-1.33, 19.548, 12.834], [-2.751, 16.906, 12.991], [-4.135, 14.243, 13.062], [-4.17, 12.56, 12.689], [-5.622, 9.938, 12.841], [-1.328, 17.826, 12.784], [-2.722, 15.177, 12.792], [0.358, 8.421, 12.816], [-0.921, 5.658, 12.613], [3.387, 13.527, 12.588], [1.952, 10.908, 12.565], [-2.748, 11.779, 12.136], [-4.202, 9.152, 12.212], [0.11, 17.024, 12.192], [-1.265, 14.374, 12.322], [-2.779, 10.078, 11.836], [-4.216, 7.455, 11.884], [0.136, 15.304, 11.89], [-1.292, 12.677, 11.89], [3.45, 8.325, 11.7], [2.057, 5.701, 11.759], [0.627, 3.077, 11.731], [4.946, 10.974, 11.742], [-1.304, 9.276, 11.35], [-2.741, 6.638, 11.45], [1.595, 14.514, 11.372], [0.146, 11.876, 11.362], [0.146, 10.166, 11.15], [-1.291, 7.558, 11.172], [-2.734, 4.929, 11.168], [1.59, 12.799, 11.068], [-4.592, 11.076, 10.998], [-0.251, 18.933, 10.987], [-1.69, 16.299, 11.031], [-3.108, 13.712, 11.017], [1.592, 9.366, 10.618], [0.168, 6.742, 10.698], [-1.286, 4.135, 10.633], [3.053, 11.997, 10.648], [1.594, 7.662, 10.391], [0.146, 5.048, 10.391], [-1.288, 2.426, 10.403], [3.032, 10.29, 10.376], [-1.75, 11.227, 10.08], [-3.195, 8.587, 10.088], [1.13, 16.459, 10.093], [-0.3, 13.841, 10.069], [3.051, 6.861, 9.904], [1.611, 4.244, 9.934], [0.163, 1.626, 9.911], [4.491, 9.49, 9.905], [-5.016, 13.02, 9.653], [-6.468, 10.398, 9.644], [-2.134, 18.264, 9.644], [-3.567, 15.638, 9.675], [-0.267, 8.691, 9.365], [-1.712, 6.069, 9.365], [2.621, 13.935, 9.365], [1.177, 11.313, 9.365], [-3.584, 12.227, 9.106], [-5.028, 9.605, 9.106], [-0.695, 17.471, 9.106], [-2.14, 14.849, 9.106], [-3.585, 10.518, 8.849], [0.747, 18.385, 8.849], [-0.697, 15.763, 8.849], [-2.141, 13.14, 8.849], [2.621, 8.81, 8.588], [1.177, 6.187, 8.588], [-0.267, 3.565, 8.588], [4.065, 11.432, 8.588], [-2.137, 9.72, 8.339], [-3.581, 7.098, 8.339], [0.752, 14.964, 8.339], [-0.692, 12.342, 8.339], [-0.718, 10.647, 8.02], [-2.162, 8.025, 8.02], [2.17, 15.891, 8.02], [0.726, 13.269, 8.02], [-5.487, 11.568, 7.814], [-1.155, 19.434, 7.814], [-2.599, 16.812, 7.814], [-4.043, 14.19, 7.814], [0.754, 9.838, 7.564], [-0.69, 7.216, 7.564], [-2.135, 4.594, 7.564], [2.198, 12.46, 7.564], [0.753, 8.129, 7.35], [-0.691, 5.507, 7.35], [3.641, 13.374, 7.35], [2.197, 10.752, 7.35], [-2.499, 11.634, 6.724], [-3.943, 9.012, 6.724], [0.389, 16.878, 6.724], [-1.055, 14.256, 6.724], [2.198, 7.335, 6.796], [0.753, 4.712, 6.796], [-0.691, 2.09, 6.796], [3.642, 9.957, 6.796], [3.625, 8.257, 6.53], [2.181, 5.635, 6.53], [0.737, 3.013, 6.53], [5.069, 10.879, 6.53], [-1.086, 9.143, 6.093], [-2.53, 6.521, 6.093], [1.802, 14.387, 6.093], [0.358, 11.765, 6.093], [-4.395, 12.676, 6.08], [-5.839, 10.054, 6.08], [-1.507, 17.92, 6.08], [-2.951, 15.298, 6.08], [-4.451, 10.998, 5.984], [-0.119, 18.865, 5.984], [-1.563, 16.242, 5.984], [-3.007, 13.62, 5.984], [1.806, 9.257, 5.5], [0.362, 6.635, 5.5], [-1.082, 4.013, 5.5], [3.251, 11.879, 5.5], [3.277, 17.453, 15.284], [2.617, 20.543, 15.167], [-0.01, 13.828, 15.345], [-3.766, 12.798, 14.971], [-0.536, 16.651, 14.986], [-4.492, 15.714, 15.18], [-1.224, 19.537, 15.046], [-5.224, 18.525, 15.264], [-1.94, 22.393, 15.417], [0.735, 10.824, 15.16], [-2.778, 25.23, 15.134], [-0.955, 8.983, 14.991], [-1.48, 11.825, 15.294], [1.638, 15.65, 15.333], [-2.264, 14.76, 14.878], [1.159, 18.595, 15.068], [-2.836, 17.548, 15.012], [0.36, 21.451, 14.97], [-3.534, 20.486, 15.208], [-0.428, 24.339, 15.193], [2.218, 12.658, 14.685], [-1.095, 27.172, 15.147], [-0.544, 7.592, 17.107], [-1.197, 10.399, 17.125], [2.03, 14.18, 17.116], [-1.925, 13.35, 17.09], [1.323, 17.169, 17.116], [-2.548, 16.163, 17.032], [0.674, 19.99, 17.048], [-3.211, 19.003, 17.09], [0.035, 22.832, 17.092], [-3.943, 21.919, 17.112], [-0.704, 25.728, 17.114], [2.959, 19.043, 17.119], [2.28, 21.914, 17.103], [-0.289, 15.259, 17.137], [-4.19, 14.257, 17.061], [-0.95, 18.077, 17.026], [-4.85, 17.116, 17.132], [-1.607, 20.902, 17.129], [-5.52, 19.971, 17.124], [-2.296, 23.83, 17.167], [0.415, 12.318, 17.137], [3.637, 16.123, 17.158], [3.3, 17.598, 19.066], [2.62, 20.459, 19.066], [0.072, 13.784, 19.066], [-3.838, 12.831, 19.066], [-0.609, 16.645, 19.066], [-4.519, 15.692, 19.066], [-1.29, 19.505, 19.066], [-5.2, 18.552, 19.066], [-1.971, 22.366, 19.066], [0.752, 10.924, 19.066], [-2.652, 25.226, 19.066], [-0.862, 9.017, 19.066], [-1.543, 11.878, 19.066], [1.686, 15.692, 19.066], [-2.224, 14.738, 19.066], [1.005, 18.552, 19.066], [-2.904, 17.598, 19.066], [0.324, 21.412, 19.066], [-3.585, 20.459, 19.066], [-0.356, 24.273, 19.066], [2.367, 12.831, 19.066], [-1.037, 27.133, 19.066], [-0.522, 7.587, 21.059], [-1.202, 10.447, 21.059], [2.026, 14.261, 21.059], [-1.883, 13.308, 21.059], [1.346, 17.122, 21.059], [-2.564, 16.168, 21.059], [0.665, 19.982, 21.059], [-3.245, 19.029, 21.059], [-0.016, 22.843, 21.059], [-3.926, 21.889, 21.059], [-0.697, 25.703, 21.059], [2.96, 19.029, 21.059], [2.279, 21.889, 21.059], [-0.269, 15.215, 21.059], [-4.178, 14.261, 21.059], [-0.95, 18.075, 21.059], [-4.859, 17.122, 21.059], [-1.63, 20.936, 21.059], [-5.54, 19.982, 21.059], [-2.311, 23.796, 21.059], [0.412, 12.354, 21.059], [3.641, 16.168, 21.059]]}, "run_times": ["search of a film's placings with PET-MAD (220 atoms): 147 s on 16 vCPUs (Intel Xeon).", "r²SCAN+rVV10 relaxation of a slab, 5 runs (88 to 220 atoms): 79 to 1,058 s each on 16 vCPUs (AMD EPYC, Intel Xeon)."]}